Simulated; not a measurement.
{"formula": "ScIn(AsO4)2", "space_group": "I-4m2", "property": "relaxed structure and formation energy", "method": {"name": "r²SCAN", "program": "dft", "known_error": "On oxides and halides in our tests, it missed measured formation enthalpies by 0.07 eV per atom and volumes by 1% on average. Its competing phases and elements may have used any of our builds. Put on one zero, their energies agreed within 0.13 meV per atom in nine of ten, but about one magnetic run in fifty ended in another state."}, "notes": ["A learned potential took the relaxation's first steps, and DFT finished it. No distortion of lower symmetry was looked for, except any that an order of spins or orbitals brings, so the crystal may be unstable against one.", "The hull is built from a list of measured and predicted phases of these elements, in the same method. Most of those were relaxed by a learned potential and then loosely by DFT, which in a few left the potential's cell as it was.", "In our tests the cohesive energies of 22 transition metals missed by 0.4 eV per atom on average, and a compound carries its elements' errors in proportion.", "A label such as As1 counts that element's sites, in the structure's order.", "Our list of phases has no other structure of this formula, so none was compared.", "The gap in r²SCAN is typically 20 to 30% too narrow, by our tests."], "values": {"formation_energy_eV_per_atom": -2.02, "energy_above_hull_meV_per_atom": 15, "cohesive_energy_eV_per_atom": 4.93, "band_gap_eV": 3.68, "gap_is_direct": true, "least_direct_gap_eV": 3.68, "density_g_per_cm3": 5.13, "volume_Å3_per_atom": 11.8, "magnetic_order": "none", "dimensions_of_bonding": 3, "is_polar": false, "nearest_neighbours_Å": {"As–O": 1.69, "Sc–O": 2.16, "In–O": 2.19}, "neighbours": {"Sc": "8 O (4 at 2.16 and 4 at 2.30 Å)", "In": "8 O (4 at 2.19 and 4 at 2.35 Å)", "As1": "4 O at 1.69 Å [AsO₄ tetrahedron, angles 95 to 117°]", "As2": "4 O at 1.69 Å [AsO₄ tetrahedron, angles 98 to 116°]", "O1": "1 As at 1.69 Å, 1 In at 2.19 Å and 1 Sc at 2.30 Å", "O2": "1 As at 1.69 Å, 1 Sc at 2.16 Å and 1 In at 2.35 Å"}, "shortest_distances_of_other_pairs_Å": {"Sc–In": 3.72}, "lowest_mixture_of_other_formulas": [{"formula": "InAsO4", "space_group": "Pbcn", "share_of_atoms": 0.5, "formation_energy_eV_per_atom": -1.599, "structure_is_from": "our own calculations"}, {"formula": "ScAsO4", "space_group": "I4_1/amd", "share_of_atoms": 0.5, "formation_energy_eV_per_atom": -2.471, "structure_is_from": "the Materials Project"}], "energy_above_that_mixture_meV_per_atom": 15}, "structure": {"cell": {"a": 6.783, "c": 6.158}, "sites": [["Sc", "2a", 0, 0, 0], ["In", "2c", 0, 0.5, 0.25], ["As", "2b", 0, 0, 0.5], ["As", "2d", 0, 0.5, 0.75], ["O", "8i", 0.1831, 0, 0.6855], ["O", "8i", 0.3123, 0, 0.0701]], "relaxed_in": "r²SCAN", "before_relaxation": {"source": "a calculated one from the Alexandria database", "space_group": "I-4m2", "cell": {"a": 6.901, "c": 6.228}, "sites": [["Sc", "2a", 0, 0, 0], ["In", "2c", 0, 0.5, 0.25], ["As", "2b", 0, 0, 0.5], ["As", "2d", 0, 0.5, 0.75], ["O", "8i", 0.1818, 0, 0.6892], ["O", "8i", 0.3127, 0, 0.0675]]}}, "notes_on_the_results": {"notes": ["Through its 8 O, Sc shares edges with 4 In and 2 As, and corners with 4 As. Through its 8 O, In shares edges with 4 Sc and 2 As, and corners with 4 As. Through its 4 O, As1 shares edges with 2 Sc, and corners with 4 In. Through its 4 O, As2 shares edges with 2 In, and corners with 4 Sc.", "The formation energy is relative to hcp Sc (ferromagnetic in r²SCAN, unlike the real metal; the moments lower that metal by about 40 meV per Sc atom), tetragonal In, black As (not its usual form) and O₂ molecules.", "No moments survive from a start with parallel spins.", "The band gap is direct, at Γ. The valence bands are as high at a point near k = (0, 0, 0.14), to within 0.01 eV. Here k is in the reciprocal axes of the conventional cell."]}, "run_times": {"relaxation_and_ground_state": ["The learned potential PET-MAD, first guess at the structure, which DFT may not use (12 atoms): 9 s on 4 vCPUs (Intel Xeon).", "r²SCAN single point, 2 runs (12 atoms): 13 s (256 k-points) and 14 s (4×4×4 k-mesh, spin-polarised) on 4 vCPUs (AMD EPYC).", "r²SCAN relaxation (12 atoms, 4×4×4 k-mesh, 5 steps): 13 s on 4 vCPUs (AMD EPYC).", "r²SCAN single point with band energies, 2 runs (12 atoms, 4×4×4 k-mesh): 9 s (bands at 9 k-points) and 17 s (bands at 50 k-points) on 4 vCPUs (AMD EPYC).", "Together these used 5.0 vCPU-minutes."]}}